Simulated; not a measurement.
{"title": "SiHCl₂* → SiCl₂* + H*, at neighbouring atoms of two dimers in one row (Ge–SiHCl₂ and Ge–H) on Ge(001)-2×1", "sort": "decomposition of an adsorbed fragment", "process": "epitaxy on Ge from the vapour, or its doping, pretreatment or contamination", "equation": "SiHCl₂* → SiCl₂* + H*", "surface": "Ge(001)-2×1: rows of dimers, eight to a cell. It is clean but for the reacting site. The site is neighbouring atoms of two dimers in one row (Ge and Ge), of which the first bears SiHCl₂ and the second H. In the equation, * marks a group on the surface.", "series": [{"series": "decomposition of an adsorbed fragment, as the site changes (reaction: SiHCl₂* → SiCl₂* + H*; crystal: Ge; face: (001)-2×1; cover of the other sites: none; other atom's group: H)", "what_changes": "the site", "here": "at neighbouring atoms of two dimers in one row (Ge–SiHCl₂ and Ge–H)"}, {"series": "decomposition of an adsorbed fragment, as the reaction changes (crystal: Ge; face: (001)-2×1; cover of the other sites: none; site: neighbouring atoms of two dimers in one row; other atom's group: H)", "what_changes": "the reaction", "here": "SiHCl₂* → SiCl₂* + H*, at neighbouring atoms of two dimers in one row (Ge–SiHCl₂ and Ge–H)"}, {"series": "decomposition of an adsorbed fragment, as the crystal changes (reaction: SiHCl₂* → SiCl₂* + H*; face: (001)-2×1; cover of the other sites: none; site: neighbouring atoms of two dimers in one row; other atom's group: H)", "what_changes": "the crystal", "here": "Ge, at neighbouring atoms of two dimers in one row (Ge–SiHCl₂ and Ge–H)"}], "method": {"slab": "The slab has 7 atomic layers, and was built at the bulk's r²SCAN+rVV10 lattice constants. Its lowest two layers are held, as is the underside's ending of H. The top's reconstruction and cover were chosen, and weren't tested against others. For this record DFT relaxed all but the 64 held atoms of the slab's 149 (Ge₁₁₂SiH₃₄Cl₂), in a periodic cell of 16.00 by 16.00 Å at 90° (2.56 nm²) that is 25 Å high.", "dft": "Plane-wave PAW DFT in our DFT code, with a cutoff of 510 eV (around which the plane waves fade out), the single k-point (0.25, 0.25), Gaussian smearing of 0.02 eV and a dipole correction. Structures were converged on r²SCAN+rVV10's own forces, to 0.03 eV/Å unless a doubt says otherwise, by our optimiser, in which a learned potential only chooses the next point. Each energy is then a single point with a search for lower electronic states, magnetic ones included. The values in HSE06-D3(BJ), rev-vdW-DF2 and RPBE are such single points on r²SCAN+rVV10's structures, and not those methods' own minima or saddles. RPBE has no dispersion term, so can put a state that dispersion binds, as it does a large adsorbed molecule, far too high.", "search": "Paths were searched with the potential PET-MAD (PET-MAD-S 1.6, learned from r²SCAN without spin), with D3(BJ) added. From 7 choices of reacting atoms it relaxed 95 poses with the bonds half made, tried to climb from 7 of them to saddles, and drove the bonds from 10 other starts, and found 6 paths, repeats included. The choices were of these sorts: the group's H moves to a surface Ge atom that is bonded to its site, and its Si atom bonds to a surface Ge atom that is bonded to its site; the group's H moves to a surface Ge atom that is bonded to its site, and its Si atom bonds to a surface Ge atom that is two bonds from its site; the group's H moves to a surface Ge atom that is two bonds from its site, and its Si atom bonds to a surface Ge atom that is bonded to its site; the group's H moves to a surface Ge atom that is three or more bonds from its site, and its Si atom bonds to a surface Ge atom that is bonded to its site; the group's H moves to a surface Ge atom that is three or more bonds from its site, and its Si atom bonds to a surface Ge atom that is two bonds from its site. 2 of the lowest paths were then tried in DFT. The record gives one that runs downhill from the gas if there is one, and otherwise the lowest, preferring those without side reactions. Each saddle has a negative curvature in DFT, and was followed down on both sides. A lower path, or another reaction altogether, may exist.", "zero_point_terms": "They are harmonic, from the vibrations of 10 atoms at and around the reacting bonds, with all the others held. Each is for r²SCAN+rVV10's own states, and needn't suit a method whose value is between others.", "warnings": "The optimiser's points go through the program's interface for dynamics, which can warn of a trajectory's energy whenever the search jumps to an unrelated structure. A real change of electronic state at a given structure shows against its single point, and is then listed as a doubt."}, "known_errors": ["This sort of step missed our check against measurements. Against a barrier that we estimated from the measured lifetime of SiH₃ on Si(001) and an assumed prefactor, with zero-point terms added and the lowest of our mechanisms, r²SCAN+rVV10 was 0.34 eV too low (36% of its size). On the same structures the error was 0.34 eV (37%) in HSE06-D3(BJ), 0.53 eV (56%) in rev-vdW-DF2, 0.40 eV (43%) in RPBE.", "In 94 random steps of this kind, a second search with two to four times the tries found a path more than 0.1 eV lower, or one with no barrier, in 6, where barriers averaged 1.0 eV. Six slower ones hadn't ended, and neither search can find a mechanism that wasn't among its routes.", "On our structures, mostly of non-metals, VASP's single points repeated 133 of r²SCAN+rVV10's barriers to 0.008 eV on average (1% of their mean size), and 159 reaction energies to 0.012 eV (1%). A finer k-mesh moved such values by under 0.01 eV on average (under 1%), and by 0.17 eV at most.", "Energies are electronic ones, extrapolated to no smearing, with no zero-point, thermal or entropy terms and no spin–orbit coupling. They hold for this slab and coverage, and the slab's size wasn't varied for this case."], "reacting_bonds": {"site_and_mechanism": "the group's H moves to a surface Ge atom that is bonded to its site, and its Si atom bonds to a surface Ge atom that is bonded to its site", "bonds_to_form": ["H149–Ge12", "Si146–Ge12"], "bonds_to_break": ["Si146–H149"], "bonds_free_to_break_or_stay": ["Ge11–Ge12"]}, "outcome": "One saddle was found on the path.", "values": [{"quantity": "barrier", "definition": "The energy of the saddle less that of the surface before the step.", "eV": {"r²SCAN+rVV10": 0.8, "HSE06-D3(BJ)": 0.86, "rev-vdW-DF2": 0.82, "RPBE": 0.87}, "agreement": "The slab's 3 methods with dispersion span 0.06 eV, or 7% of r²SCAN+rVV10's value.", "zero_point_term_to_add_eV": {"r²SCAN+rVV10": -0.07}}, {"quantity": "reverse barrier", "definition": "The energy of the saddle less that of the path's end.", "eV": {"r²SCAN+rVV10": 0.65, "HSE06-D3(BJ)": 0.73, "rev-vdW-DF2": 0.63, "RPBE": 0.55}, "agreement": "The slab's 3 methods with dispersion span 0.10 eV, or 15% of r²SCAN+rVV10's value.", "zero_point_term_to_add_eV": {"r²SCAN+rVV10": -0.04}}, {"quantity": "reaction energy", "definition": "The energy of the path's end less that of the surface before the step. It's negative where the step releases energy. The product is the minimum in which this path ends, and may not be the lowest.", "eV": {"r²SCAN+rVV10": 0.15, "HSE06-D3(BJ)": 0.13, "rev-vdW-DF2": 0.19, "RPBE": 0.32}, "agreement": "The slab's 3 methods with dispersion agree on the sign, and span 0.06 eV, or 40% of r²SCAN+rVV10's value. RPBE, without dispersion, has the same sign as r²SCAN+rVV10.", "zero_point_term_to_add_eV": {"r²SCAN+rVV10": -0.03}}, {"quantity": "reaction energy to the lowest product found", "definition": "The same equation's energy, to the lowest product of a separate search over sites and conformers, which a learned potential proposed and DFT relaxed. No path to that product was calculated. This case's series take this value. Its route or site, before it relaxed: the group's H moves to a surface Ge atom that is three or more bonds from its site, and its Si atom bonds to a surface Ge atom that is two bonds from its site. In it Ge7 is bonded to Ge23, Si146, Ge19 and Ge8; Ge16 is bonded to H149, Ge32, Ge28 and Ge15; Si146 is bonded to Cl148, Cl147, Ge7 and Ge11; H149 is bonded to Ge16.", "eV": {"r²SCAN+rVV10": -0.25, "HSE06-D3(BJ)": -0.18, "rev-vdW-DF2": -0.08, "RPBE": -0.08}, "agreement": "The slab's 3 methods with dispersion agree on the sign, and span 0.17 eV, or 68% of r²SCAN+rVV10's value. RPBE, without dispersion, has the same sign as r²SCAN+rVV10."}], "rate_constants": {"about": "log₁₀ of rates in s⁻¹ over one saddle at one site, by harmonic transition-state theory. Each takes its method's energies, and r²SCAN+rVV10's quantum vibrations of the atoms that the zero-point terms cover, with those under 50 cm⁻¹ raised to that. The spread is that of the methods with dispersion. It isn't the whole error, since tunnelling, other paths, anharmonic motion and the other atoms' entropy are left out. None is given where a barrier is too low for the theory, or from a molecule that the method binds by under 3kT. They haven't been checked against measurements, and aren't rates of growth or etching.", "tables": [{"of": "From the surface before the step over the saddle.", "rates": [{"celsius": 300, "log10_per_second": {"r²SCAN+rVV10": 6.2, "HSE06-D3(BJ)": 5.7, "rev-vdW-DF2": 6.1, "RPBE": 5.6}, "spread_in_decades": 0.5}, {"celsius": 400, "log10_per_second": {"r²SCAN+rVV10": 7.2, "HSE06-D3(BJ)": 6.8, "rev-vdW-DF2": 7.1, "RPBE": 6.7}, "spread_in_decades": 0.4}, {"celsius": 500, "log10_per_second": {"r²SCAN+rVV10": 7.9, "HSE06-D3(BJ)": 7.5, "rev-vdW-DF2": 7.8, "RPBE": 7.5}, "spread_in_decades": 0.4}]}, {"of": "Backwards from the path's end over the saddle.", "rates": [{"celsius": 300, "log10_per_second": {"r²SCAN+rVV10": 7.6, "HSE06-D3(BJ)": 6.9, "rev-vdW-DF2": 7.8, "RPBE": 8.5}, "spread_in_decades": 0.9}, {"celsius": 400, "log10_per_second": {"r²SCAN+rVV10": 8.4, "HSE06-D3(BJ)": 7.8, "rev-vdW-DF2": 8.6, "RPBE": 9.2}, "spread_in_decades": 0.8}, {"celsius": 500, "log10_per_second": {"r²SCAN+rVV10": 9.0, "HSE06-D3(BJ)": 8.5, "rev-vdW-DF2": 9.2, "RPBE": 9.7}, "spread_in_decades": 0.7}]}]}, "notes": ["The search met a form of the surface 0.06 eV below the one that it began from, and energies count from the lower. A state that doesn't share that form may be too high by about as much.", "Where two minima follow each other on the path, the saddle between them wasn't located. They can differ in conformation or in bonding."], "states": {"about": "All of these are r²SCAN+rVV10's, unless a key names another method. An atom's number is its place in the cell, and a bonded neighbour is any atom within about 1.3 times the sum of the covalent radii, which at a saddle can be a mere contact. Energies count from the surface before the step, with any arriving gas far away. An imaginary wavenumber is from DFT's curvature along a direction that the optimiser's model gave, so its size is a lower limit. Stiff vibrations are the harmonic ones above 1300 cm⁻¹, of the atoms around the reacting bonds alone. Bader's charges are left out where their basins were doubtful, and on a slab with covalent bonds between like atoms, where their signs can mislead. Löwdin's are on another scale, and are too positive by the electrons that their orbitals miss, as their mean shows. A slab's gap and edges are those of the whole thin slab at its k-points, surface states and underside included, so they aren't the material's own. Those points omit Γ, so they can overstate even the slab's gap, and serve only to compare states. The dipole is the whole cell's, and is positive where its positive end is on top.", "in_order": [{"state": "the surface before the step", "is": "a minimum", "energy_eV": 0.0, "lengths_Å": {"H149–Ge12": 4.6, "Si146–Ge12": 4.16, "Si146–H149": 1.48, "Ge11–Ge12": 2.5}, "stiff_vibrations_per_cm": [2236], "bonded_neighbours_Å": {"Ge11": "Si146 2.36, Ge23 2.45, Ge27 2.45, Ge12 2.50", "Ge12": "Ge28 2.43, Ge24 2.43, Ge11 2.50", "Si146": "H149 1.48, Cl147 2.06, Cl148 2.06, Ge11 2.36", "H149": "Si146 1.48"}, "loewdin_charges_e": {"Ge11": -0.06, "Ge12": 0.18, "Si146": 0.82, "H149": -0.06, "mean of all atoms": 0.03}, "gap_eV": {"r²SCAN+rVV10": 0.73, "HSE06-D3(BJ)": 1.06}, "band_edges_from_the_vacuum_eV": {"r²SCAN+rVV10": {"highest_filled": -5.16, "lowest_empty": -4.43}, "HSE06-D3(BJ)": {"highest_filled": -5.26, "lowest_empty": -4.2}}, "dipole_e_Å": -0.14}, {"state": "the path's start", "is": "a minimum", "energy_eV": 0.0, "lengths_Å": {"H149–Ge12": 4.59, "Si146–Ge12": 4.17, "Si146–H149": 1.48, "Ge11–Ge12": 2.5}}, {"state": "the saddle", "is": "a saddle", "energy_eV": 0.8, "lengths_Å": {"H149–Ge12": 1.6, "Si146–Ge12": 2.55, "Si146–H149": 2.19, "Ge11–Ge12": 3.01}, "angles_deg": {"Si146–H149–Ge12": 83, "Ge11–Ge12–H149": 106, "H149–Si146–Ge12": 39, "Ge11–Ge12–Si146": 47}, "imaginary_wavenumber_per_cm": 238, "stiff_vibrations_per_cm": [1786], "bonded_neighbours_Å": {"Ge11": "Si146 2.28, Ge23 2.45, Ge27 2.46, Ge12 3.01", "Ge12": "H149 1.60, Ge24 2.46, Ge28 2.47, Ge11 3.01, Si146 2.55", "Si146": "Cl147 2.03, Cl148 2.04, Ge11 2.28, Ge12 2.55", "H149": "Ge12 1.60"}, "loewdin_charges_e": {"Ge11": 0.04, "Ge12": 0.03, "Si146": 0.8, "H149": -0.01, "mean of all atoms": 0.03}, "gap_eV": {"r²SCAN+rVV10": 0.74, "HSE06-D3(BJ)": 1.09}, "dipole_e_Å": -0.05}, {"state": "intermediate 1", "is": "a minimum", "energy_eV": 0.36, "lengths_Å": {"H149–Ge12": 1.55, "Si146–Ge12": 2.4, "Si146–H149": 3.2, "Ge11–Ge12": 3.73}}, {"state": "the path's end", "is": "a minimum", "energy_eV": 0.15, "lengths_Å": {"H149–Ge12": 1.54, "Si146–Ge12": 2.39, "Si146–H149": 3.29, "Ge11–Ge12": 4.24}, "stiff_vibrations_per_cm": [2020], "bonded_neighbours_Å": {"Ge11": "Si146 2.41, Ge27 2.49, Ge23 2.50", "Ge12": "H149 1.54, Si146 2.39, Ge28 2.44, Ge24 2.44", "Si146": "Cl148 2.08, Cl147 2.10, Ge12 2.39, Ge11 2.41", "H149": "Ge12 1.54"}, "loewdin_charges_e": {"Ge11": -0.16, "Ge12": 0.05, "Si146": 0.66, "H149": -0.02, "mean of all atoms": 0.03}, "gap_eV": {"r²SCAN+rVV10": 0.59, "HSE06-D3(BJ)": 0.92}, "dipole_e_Å": -0.37}]}, "structures": {"about": "Positions in Å of the reacting groups and the atoms that hold them, with the vacuum along +z. The slab is periodic in its plane, so two bonded atoms may be printed a cell apart. The minima and saddles are r²SCAN+rVV10's.", "the path's start": "Ge11 8.73 8.00 15.22; Ge12 11.21 8.02 14.89; Ge23 8.07 5.99 13.99; Ge24 11.92 5.84 14.08; Ge27 8.08 10.08 14.08; Ge28 11.91 10.21 14.12; Si146 7.92 7.65 17.41; Cl147 5.87 7.86 17.33; Cl148 8.35 5.71 17.98; H149 8.41 8.52 18.49", "the saddle": "Ge11 8.43 8.01 15.22; Ge12 11.45 8.00 15.14; Ge23 8.11 5.91 14.01; Ge24 11.89 5.81 14.10; Ge27 8.13 10.15 14.04; Ge28 11.87 10.22 14.13; Si146 9.78 7.95 17.06; Cl147 9.99 9.59 18.24; Cl148 9.95 6.25 18.16; H149 11.93 7.97 16.66", "the path's end": "Ge11 7.63 8.04 15.78; Ge12 11.86 7.94 15.47; Ge23 8.04 6.16 14.19; Ge24 11.94 5.89 14.13; Ge27 8.02 9.89 14.16; Ge28 11.96 9.92 14.03; Si146 9.84 8.07 16.73; Cl147 10.10 9.82 17.86; Cl148 9.98 6.50 18.09; H149 13.11 8.03 16.37"}, "run_times": ["relaxations with the learned potential PET-MAD and D3(BJ) (149 atoms): 64 s on 8 vCPUs (AMD EPYC).", "r²SCAN+rVV10 relaxation in our DFT code, with the learned potential PET-MAD choosing the steps, 20 runs (149 to 151 atoms): 107 to 887 s each on 16 vCPUs (AMD EPYC, Intel Xeon).", "r²SCAN+rVV10 single point in our DFT code, with a search for lower electronic states, 18 runs (149 atoms): 283 to 1,451 s each on 16 vCPUs (AMD EPYC, AMD EPYC 9755, Intel Xeon).", "search for the step's paths with the learned potential PET-MAD and D3(BJ) (149 atoms): 2,637 s on 16 vCPUs (AMD EPYC).", "r²SCAN+rVV10 search for saddles and their ends in our DFT code, with the learned potential PET-MAD choosing the steps (149 atoms): 3,641 s on 16 vCPUs (AMD EPYC).", "rev-vdW-DF2 single point in our DFT code, with a search for lower electronic states, 2 runs (149 atoms): 124 to 433 s each on 16 vCPUs (AMD EPYC, AMD EPYC 9755).", "RPBE single point in our DFT code, with a search for lower electronic states, 2 runs (149 atoms): 160 to 167 s each on 16 vCPUs (AMD EPYC).", "HSE06-D3(BJ) single point in our DFT code, with a search for lower electronic states, 2 runs (149 atoms): 41 to 48 s each on one H100.", "rev-vdW-DF2 single points on 2 structures in our DFT code, with a search for lower electronic states (149 atoms): 341 s on 16 vCPUs (AMD EPYC).", "RPBE single points on 2 structures in our DFT code, with a search for lower electronic states (149 atoms): 461 s on 16 vCPUs (AMD EPYC).", "HSE06-D3(BJ) single points on 2 structures in our DFT code, with a search for lower electronic states (149 atoms): 75 s on one H100.", "r²SCAN+rVV10 force constants by finite differences in our DFT code, 3 runs (149 atoms): 1,580 to 3,987 s each on 16 vCPUs (AMD EPYC, Intel Xeon).", "search for the lowest product with the learned potential PET-MAD and D3(BJ) (149 atoms): 428 s on 16 vCPUs (AMD EPYC).", "a run of our DFT code that needed more memory (149 atoms): 1,103 s on 16 vCPUs (Intel Xeon Platinum 8488C)."]}